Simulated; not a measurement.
{"stack_from_the_bottom_up": "Cu(111) | WSi2(110)", "subject": "The electrical resistance and the adhesion of a clean, sharp join of two conductors, as at the floor of a via in a chip's wiring.", "series": ["Sharp joins with Cu(111) (what changes is the other conductor, and with it the match of the lattices)", "Sharp joins with WSi2(110) (what changes is the other conductor, and with it the match of the lattices)"], "method": {"structure": "Plane-wave PAW r²SCAN in our DFT code, at 0 K, with a smooth cutoff centred on 450 eV and no spin–orbit coupling. The slab has 30 atoms and 17 Å², with vacuum beyond it and a dipole correction. Its crystals share one plane lattice, at which each bulk was relaxed along the normal. Each lead's outer planes keep that bulk's spacing, and the upper ones move as one block. The rest was relaxed with 48 k-points in the plane and 0.2 eV of Gaussian smearing, without spin.", "search": "The learned potentials PET-MAD-XS and PET-MAD proposed forms, in 360 relaxations and short anneals. Those varied each crystal's translation and twin, and the number of each lead's atoms at its face (by whole formula units), which come from or go to its bulk. 2 of 2 independent searches ended within 0.01 J/m² of PET-MAD's lowest. r²SCAN relaxed 5 forms, and the lowest that kept both leads' crystals whole is given. The faces, their terminations and orientation, and the repeat were chosen, and not searched. The interfaces were kept sharp, so mixing and reaction weren't tried.", "resistance": "Landauer transmission at zero bias between two semi-infinite perfect crystals, from plane-wave PAW DFT in our DFT code, in r²SCAN, PBEsol, LAK (the meta-GGA of Lebeda, Aschebrock and Kümmel) and PBEsol+SOC (with spin–orbit coupling), all on one structure. The junction's potential comes from a slab of 60 atoms, with about 15 Å or more of each crystal, k-points that span 38 Å or more, a Gaussian smearing of 0.1 eV and no search for lower electronic states. Each crystal's potential comes from a bulk run of its own. The plane waves fade out smoothly around 450 eV in r²SCAN, 360 eV in PBEsol, 570 eV in LAK and 360 eV in PBEsol+SOC. The conductance per area, G, is averaged over the electrons' energies at 300 K, with the atoms at rest, and is summed over 1,379 inequivalent k-points in r²SCAN, which the program refined. With G₁ and G₂ the perfect crystals' ballistic conductances, the specific resistance is 1/G − (1/G₁ + 1/G₂)/2, a formula that takes the arriving electrons' directions to be randomised. 1 fΩ m² is 10⁻¹⁵ Ω m².", "adhesion": "The work of adhesion parts two materials. A bare lead is left with a perfect, pure face, for which any atoms come from or go to its bulk. Each half keeps the stack's plane lattice, and was shaken and relaxed by r²SCAN, with no search for reconstructions. The energies are single points with 96 k-points and 0.15 eV of smearing, extrapolated to none, each with a search for lower electronic states, which tries other magnetic orders in r²SCAN only. PBEsol and RPBE use r²SCAN's structures, scaled evenly to their own mean volume of the two leads."}, "checks_and_errors": {"resistance": "This method missed its lab check. On sharp joins of 27 pairs of elemental metals, the main method differed from the resistances measured in cold, mostly sputtered multilayers by a factor of 1.8 on average, with 16 too high, and several off by over threefold. A magnet counted by a quarter of the sum of its two spins' resistances. Without the 4 pairs that mix most in those samples the mean factor was 1.6. Where two pairs' measurements differ by over 75%, it ordered them rightly 83% of the time. Through a layer of h-BN it was many orders of magnitude under the one measurement, whose transferred sheet may not have been in clean contact. We found no usable measurement for a conducting liner, a residue or a compound's join. As a second code, SIESTA with TBtrans repeated 88 of our smaller junctions in PBEsol, on the same structures and by the same formula. Of those, 53 had a liner or residue, and 81 were drawn at random. It gave no result on 2 more. It hadn't finished 2 more. Our DFT code's whole resistance differed from SIESTA's by a median 1.9%, and by at most 17%.", "adhesion": "Works of adhesion missed our lab check, on 12 similar pairs, nearly all with Cu. Clean cells at 0 K differed from the measurements, most of which were made hot, by 99% of their size on average (10 too high).", "our_tests_of_these_stacks": "In 12 stacks, longer leads with refined k-points moved the resistance by under 4%, but by 9% through graphene. In eight, denser k-points moved the work by under 1%. Relaxing 4 Å more of each lead moved the work by up to 3%, and the resistance by up to 4% in six joins and by 5, 9 and 21% through three crystalline films. In 12 joins drawn at random, a search of twice the effort from another seed found a form over 0.01 J/m² lower once, by 0.02 J/m². Another orientation can change both values far more. ", "limits": "A real join is often rough, mixed or contaminated. A small repeat has no widely spaced misfit dislocations, and fixes the crystals' orientation and strain."}, "layers_in_r²SCAN": {"lower Cu": {"crystal": "fcc", "surface_cells": 3, "principal_strains_in_the_plane_percent": [1.9, 1.4], "strain_along_the_normal_percent": -1.2}, "upper WSi2": {"crystal": "C11b", "surface_cells": 1, "principal_strains_in_the_plane_percent": [-1.4, -1.8], "strain_along_the_normal_percent": 0.5, "least_angle_between_its_closest_rows_and_those_of_the_crystal_below_deg": 0}, "atoms_added_to_the_lower_and_the_upper_lead's_perfect_face": [0, 0]}, "resistance": {"by_method": {"r²SCAN": {"specific_resistance_fOhm_m2": 11.6, "conductance_per_fOhm_m2": 0.06316, "perfect_crystal's_ballistic_conductance_per_fOhm_m2": {"lower Cu": 1.11, "upper WSi2": 0.133}, "percent_of_channels_reflected": {"lower Cu": 94.3, "upper WSi2": 52.6}, "percent_that_must_reflect_for_want_of_a_channel_at_the_same_wavevector_of_this_cell": {"lower Cu": 91.0, "upper WSi2": 21.0}, "program's_estimate_of_the_k_sum's_error_in_the_conductance_percent": 0.8}, "PBEsol": {"specific_resistance_fOhm_m2": 10.9, "conductance_per_fOhm_m2": 0.0675, "perfect_crystal's_ballistic_conductance_per_fOhm_m2": {"lower Cu": 1.11, "upper WSi2": 0.144}, "percent_of_channels_reflected": {"lower Cu": 93.9, "upper WSi2": 53.0}, "percent_that_must_reflect_for_want_of_a_channel_at_the_same_wavevector_of_this_cell": {"lower Cu": 90.0, "upper WSi2": 21.0}, "change_in_the_resistance_on_every_other_k_point_percent": -2.4}, "LAK": {"specific_resistance_fOhm_m2": 11.8, "conductance_per_fOhm_m2": 0.06196, "perfect_crystal's_ballistic_conductance_per_fOhm_m2": {"lower Cu": 1.11, "upper WSi2": 0.13}, "percent_of_channels_reflected": {"lower Cu": 94.4, "upper WSi2": 52.2}, "percent_that_must_reflect_for_want_of_a_channel_at_the_same_wavevector_of_this_cell": {"lower Cu": 91.0, "upper WSi2": 22.0}, "program's_estimate_of_the_k_sum's_error_in_the_conductance_percent": 0.8}, "PBEsol+SOC": {"specific_resistance_fOhm_m2": 11.1, "conductance_per_fOhm_m2": 0.06612, "perfect_crystal's_ballistic_conductance_per_fOhm_m2": {"lower Cu": 1.11, "upper WSi2": 0.138}, "percent_of_channels_reflected": {"lower Cu": 94.1, "upper WSi2": 52.2}, "percent_that_must_reflect_for_want_of_a_channel_at_the_same_wavevector_of_this_cell": {"lower Cu": 90.0, "upper WSi2": 21.0}, "change_in_the_resistance_on_every_other_k_point_percent": 0.6}}, "range_across_methods_as_percent_of_their_mean": 8.4, "what_it_adds_to_a_via_of_10_by_10_nm_in_r²SCAN_ohm": 116, "specific_resistance_if_the_join_scattered_every_electron_at_random_from_r²SCAN's_leads_fOhm_m2": 4.21}, "adhesion": {"lower Cu | upper WSi2": {"work_of_adhesion_J_m2": {"r²SCAN": 3.0, "PBEsol": 3.28, "RPBE": 2.36}, "work_functions_of_the_parted_faces_in_r²SCAN_eV": {"lower half": 4.78, "upper half": 4.23}}}, "other_low_forms": [{"r²SCAN_energy_over_the_given_form_J_m2": 0.012, "r²SCAN_specific_resistance_fOhm_m2": 11.7, "doubts": ["Some of these results are doubtful; see the notes after them."], "notes_on_the_results": {"doubts": ["In r²SCAN: a crystal has few channels. "]}}], "bonds_and_charges_in_r²SCAN": {"lower Cu | upper WSi2": {"spacing_of_the_two_first_layers_A": 2.14, "their_ranges_of_heights_A": [0.01, 0.17], "pairs_of_the_two_materials": {"Cu-Si": {"shortest_A": 2.54, "within_2.92_A": {"per_nm2": 35.0, "mean_A": 2.55}}, "Cu-W": {"shortest_A": 2.69, "within_3.32_A": {"per_nm2": 17.5, "mean_A": 2.71}}}, "atoms_at_the_interface": {"lower Cu": {"Cu": {"atoms": 3, "mean_bader_charge_e": -0.04}}, "upper WSi2": {"W": {"atoms": 1, "mean_bader_charge_e": 0.07}, "Si": {"atoms": 2, "mean_bader_charge_e": 0.01}}}}, "the leads' deeper relaxed planes": {"lower Cu": {"Cu": {"atoms": 6, "mean_bader_charge_e": 0.0}}, "upper WSi2": {"W": {"atoms": 2, "mean_bader_charge_e": 0.09}, "Si": {"atoms": 4, "mean_bader_charge_e": -0.03}}}, "net_bader_charge_e_per_nm2": {"lower Cu": -0.8, "upper WSi2": 0.8}}, "notes": ["In r²SCAN, PBEsol, LAK and PBEsol+SOC: a crystal has few channels. "], "structure": {"about": "The relaxed slab. Its first 6 atoms and its next 6 are perfect crystal, which the lower and the upper lead continue.", "cell_A": [[4.4606, 0.0, 0.0], [-2.2303, 3.8472, 0.0], [0.0, 0.0, 33.0]], "atoms_A": [["Cu", 3.698, 1.282, 8.54], ["Cu", 1.467, 0.0, 8.54], ["Cu", 1.467, 2.565, 8.54], ["Cu", 2.949, 2.565, 6.5], ["Cu", 0.719, 1.282, 6.5], ["Cu", 2.949, 0.0, 6.5], ["W", 2.266, 2.565, 23.662], ["Si", 0.035, 1.291, 23.662], ["Si", 0.035, 3.84, 23.662], ["W", 0.035, 2.565, 25.945], ["Si", 2.266, 1.291, 25.945], ["Si", -2.195, 3.84, 25.945], ["Cu", 3.685, 1.269, 14.662], ["Cu", 1.454, 0.011, 14.663], ["Cu", 1.504, 2.564, 14.673], ["Cu", 2.952, 2.564, 12.611], ["Cu", 0.736, 1.276, 12.626], ["Cu", 2.966, 0.005, 12.626], ["Cu", 4.443, 0.002, 10.571], ["Cu", -0.016, 2.564, 10.583], ["Cu", 2.212, 1.28, 10.571], ["W", 0.024, 2.563, 16.915], ["Si", 2.241, 1.287, 16.747], ["Si", -2.22, 3.84, 16.747], ["W", 2.251, 2.563, 19.127], ["Si", 0.022, 1.282, 19.088], ["Si", 2.252, -0.002, 19.088], ["W", 0.032, 2.565, 21.397], ["Si", 2.262, 1.285, 21.373], ["Si", 0.031, -0.003, 21.373]]}, "run_times": ["r²SCAN relaxation of a bulk crystal, in our DFT code (1 atoms): 5 s on 8 vCPUs (AMD EPYC).", "r²SCAN relaxation of a bulk crystal, in our DFT code (3 atoms): 17 s on 16 vCPUs (AMD EPYC).", "r²SCAN relaxation of the bulk crystals on their common plane lattice, in our DFT code (3 atoms): 44 s on 16 vCPUs (AMD EPYC).", "search for the stack's forms with the learned potentials PET-MAD-XS and PET-MAD, 2 runs (30 atoms): 141 to 171 s each on 16 vCPUs (AMD EPYC, Intel Xeon).", "r²SCAN relaxation of the stack, in our DFT code, 5 runs (30 atoms): 66 to 256 s each on 16 vCPUs (AMD EPYC).", "r²SCAN single point, in our DFT code, 4 runs (15 to 30 atoms): 115 to 363 s each on 16 vCPUs (AMD EPYC).", "r²SCAN relaxation of one of the parted halves, in our DFT code, 2 runs (15 atoms): 17 to 19 s each on 16 vCPUs (AMD EPYC).", "PBEsol relaxation of a bulk crystal, in our DFT code (1 atoms): 5 s on 8 vCPUs (AMD EPYC).", "PBEsol relaxation of a bulk crystal, in our DFT code (3 atoms): 21 s on 16 vCPUs (AMD EPYC).", "PBEsol single point, in our DFT code, 3 runs (15 to 30 atoms): 53 to 176 s each on 16 vCPUs (AMD EPYC, Intel Xeon).", "RPBE relaxation of a bulk crystal, in our DFT code (1 atoms): 5 s on 8 vCPUs (AMD EPYC).", "RPBE relaxation of a bulk crystal, in our DFT code (3 atoms): 21 s on 16 vCPUs (AMD EPYC).", "RPBE single point, in our DFT code, 3 runs (15 to 30 atoms): 59 to 175 s each on 16 vCPUs (AMD EPYC).", "r²SCAN transmission in our DFT code, 3 runs (60 atoms): 345 to 881 s each on 16 vCPUs (AMD EPYC).", "PBEsol transmission in our DFT code (60 atoms): 291 s on 16 vCPUs (AMD EPYC).", "LAK transmission in our DFT code, 2 runs (60 atoms): 600 to 1,271 s each on 16 vCPUs (AMD EPYC).", "PBEsol+SOC transmission in our DFT code (60 atoms): 65 s on one H200."]}